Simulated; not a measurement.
{"series": "A free film of monoclinic (P2₁/c) ZrO2 with (111) faces, 5 layers of cations thick, at its crystal's own lattice, with n × (O replaced by NH) on each face of the cell", "what_changes": "the number n", "about": "These values are gathered from the members' own records, and the series may have further members that aren't given here. A pair of members is compared in the methods that have both. The methods disagree on it if two put it in opposite orders, each by more than any stated margin, and it's otherwise too close to tell if one is within that margin. Signs are counted likewise. A percentage is null where the mean size is within the margin. Agreement between methods doesn't show that they're right.", "quantities": [{"quantity": "the mean surface energy of its two faces, against free NH3 and H2O at 0 K, in J/m²", "methods_and_checks": ["Single points, in VASP unless another code is named, on r²SCAN+rVV10 structures that the learned potential PET-MAD searched, at 0 K with static nuclei. One-shot HSE06 is HSE06's energy and levels on r²SCAN+rVV10's orbitals, without self-consistency. It hasn't been checked against measurements. A search with twice the effort, from another seed, found a lower form, by over 0.02 J/m², in 3 of 34 films with an ending or moved ions that keep their phase. The largest gain was 0.09 J/m², or 8% of their mean surface energy. The records give the forms so found, but a film with no such start may have missed as much."], "members": [{"member": "n = 2", "r²SCAN+rVV10": 2.199, "r²SCAN": 1.997, "PBEsol": 1.855, "LDA": 2.092, "one-shot HSE06": 1.847}, {"member": "n = 4", "r²SCAN+rVV10": 3.017, "r²SCAN": 2.836, "PBEsol": 2.632, "LDA": 2.873, "one-shot HSE06": 2.633}], "agreement": {"margin": 0.02, "all methods": {"on_each_member's_sign": {"agree": 2, "disagree": 0}, "on_each_pair's_order": {"agree": 1, "disagree": 0}}, "r²SCAN against r²SCAN+rVV10": {"on_each_member's_sign": {"agree": 2, "disagree": 0}, "on_each_pair's_order": {"agree": 1, "disagree": 0}, "mean_difference": -0.191, "mean_absolute_difference_as_percent_of_the_mean_size": 7.3, "mean_absolute_difference_in_changes_between_members_as_percent_of_their_mean_size": 2.6}, "PBEsol against r²SCAN+rVV10": {"on_each_member's_sign": {"agree": 2, "disagree": 0}, "on_each_pair's_order": {"agree": 1, "disagree": 0}, "mean_difference": -0.364, "mean_absolute_difference_as_percent_of_the_mean_size": 14.0, "mean_absolute_difference_in_changes_between_members_as_percent_of_their_mean_size": 5.0}, "LDA against r²SCAN+rVV10": {"on_each_member's_sign": {"agree": 2, "disagree": 0}, "on_each_pair's_order": {"agree": 1, "disagree": 0}, "mean_difference": -0.125, "mean_absolute_difference_as_percent_of_the_mean_size": 4.8, "mean_absolute_difference_in_changes_between_members_as_percent_of_their_mean_size": 4.5}, "one-shot HSE06 against r²SCAN+rVV10": {"on_each_member's_sign": {"agree": 2, "disagree": 0}, "on_each_pair's_order": {"agree": 1, "disagree": 0}, "mean_difference": -0.368, "mean_absolute_difference_as_percent_of_the_mean_size": 14.1, "mean_absolute_difference_in_changes_between_members_as_percent_of_their_mean_size": 3.9}}}, {"quantity": "the film's energy over the compound's usual crystal, against free NH3 and H2O at 0 K, in meV per cation", "methods_and_checks": ["Single points, in VASP unless another code is named, on r²SCAN+rVV10 structures that the learned potential PET-MAD searched, at 0 K with static nuclei. One-shot HSE06 is HSE06's energy and levels on r²SCAN+rVV10's orbitals, without self-consistency. It hasn't been checked against measurements. A search with twice the effort, from another seed, found a lower form, by over 0.02 J/m², in 3 of 34 films with an ending or moved ions that keep their phase. The largest gain was 0.09 J/m², or 8% of their mean surface energy. The records give the forms so found, but a film with no such start may have missed as much."], "members": [{"member": "n = 2", "r²SCAN+rVV10": 678.4, "r²SCAN": 616.0, "PBEsol": 572.1, "LDA": 645.3, "one-shot HSE06": 569.7}, {"member": "n = 4", "r²SCAN+rVV10": 930.4, "r²SCAN": 874.6, "PBEsol": 811.7, "LDA": 886.1, "one-shot HSE06": 812.0}], "agreement": {"margin": 3.0, "all methods": {"on_each_member's_sign": {"agree": 2, "disagree": 0}, "on_each_pair's_order": {"agree": 1, "disagree": 0}}, "r²SCAN against r²SCAN+rVV10": {"on_each_member's_sign": {"agree": 2, "disagree": 0}, "on_each_pair's_order": {"agree": 1, "disagree": 0}, "mean_difference": -59.1, "mean_absolute_difference_as_percent_of_the_mean_size": 7.3, "mean_absolute_difference_in_changes_between_members_as_percent_of_their_mean_size": 2.6}, "PBEsol against r²SCAN+rVV10": {"on_each_member's_sign": {"agree": 2, "disagree": 0}, "on_each_pair's_order": {"agree": 1, "disagree": 0}, "mean_difference": -112.0, "mean_absolute_difference_as_percent_of_the_mean_size": 14.0, "mean_absolute_difference_in_changes_between_members_as_percent_of_their_mean_size": 4.9}, "LDA against r²SCAN+rVV10": {"on_each_member's_sign": {"agree": 2, "disagree": 0}, "on_each_pair's_order": {"agree": 1, "disagree": 0}, "mean_difference": -38.7, "mean_absolute_difference_as_percent_of_the_mean_size": 4.8, "mean_absolute_difference_in_changes_between_members_as_percent_of_their_mean_size": 4.4}, "one-shot HSE06 against r²SCAN+rVV10": {"on_each_member's_sign": {"agree": 2, "disagree": 0}, "on_each_pair's_order": {"agree": 1, "disagree": 0}, "mean_difference": -114.0, "mean_absolute_difference_as_percent_of_the_mean_size": 14.1, "mean_absolute_difference_in_changes_between_members_as_percent_of_their_mean_size": 3.8}}}, {"quantity": "the film's gap, in eV", "methods_and_checks": ["Single points, in VASP unless another code is named, on r²SCAN+rVV10 structures that the learned potential PET-MAD searched, at 0 K with static nuclei. One-shot HSE06 is HSE06's energy and levels on r²SCAN+rVV10's orbitals, without self-consistency. The crystals' ionisation energies in HSE06, one-shot or self-consistent, against 9 from photoemission on oxides and GaN: 7% off on average (our mark is 10%), and 3 are too large in size; the changes between them are 71% off (mark 50%), and 24 of 27 go the right way. This missed our marks. A search with twice the effort, from another seed, found a lower form, by over 0.02 J/m², in 3 of 34 films with an ending or moved ions that keep their phase. The largest gain was 0.09 J/m², or 8% of their mean surface energy. The records give the forms so found, but a film with no such start may have missed as much. With hydrogen on the faces, the levels depend on which of several nearly tied arrangements is lowest. In 33 of our first 94 watered films with several forms, those within 0.1 eV of each other differed by over 0.5 eV in the vacuum's step, and by up to 1.9 eV, or 30% of an ionisation energy. One-shot gaps are wider than self-consistent ones by 10% in TiO2, 32% in CeO2, and within 5% of them in our other compounds that had both."], "members": [{"member": "n = 2", "r²SCAN+rVV10": 4.07, "one-shot HSE06": 5.15}, {"member": "n = 4", "r²SCAN+rVV10": 3.88, "one-shot HSE06": 4.9}], "agreement": {"margin": 0.05, "one-shot HSE06 against r²SCAN+rVV10": {"on_each_member's_sign": {"agree": 2, "disagree": 0}, "on_each_pair's_order": {"agree": 1, "disagree": 0}, "mean_difference": 1.05, "mean_absolute_difference_as_percent_of_the_mean_size": 26.4, "mean_absolute_difference_in_changes_between_members_as_percent_of_their_mean_size": 31.6}}}, {"quantity": "the crystal's ionisation energy through the film's faces, as their mean, in eV", "methods_and_checks": ["Single points, in VASP unless another code is named, on r²SCAN+rVV10 structures that the learned potential PET-MAD searched, at 0 K with static nuclei. One-shot HSE06 is HSE06's energy and levels on r²SCAN+rVV10's orbitals, without self-consistency. The crystals' ionisation energies in HSE06, one-shot or self-consistent, against 9 from photoemission on oxides and GaN: 7% off on average (our mark is 10%), and 3 are too large in size; the changes between them are 71% off (mark 50%), and 24 of 27 go the right way. This missed our marks. A search with twice the effort, from another seed, found a lower form, by over 0.02 J/m², in 3 of 34 films with an ending or moved ions that keep their phase. The largest gain was 0.09 J/m², or 8% of their mean surface energy. The records give the forms so found, but a film with no such start may have missed as much. With hydrogen on the faces, the levels depend on which of several nearly tied arrangements is lowest. In 33 of our first 94 watered films with several forms, those within 0.1 eV of each other differed by over 0.5 eV in the vacuum's step, and by up to 1.9 eV, or 30% of an ionisation energy. One-shot gaps are wider than self-consistent ones by 10% in TiO2, 32% in CeO2, and within 5% of them in our other compounds that had both."], "members": [{"member": "n = 2", "r²SCAN+rVV10": 6.29, "one-shot HSE06": 7.02}, {"member": "n = 4", "r²SCAN+rVV10": 5.6, "one-shot HSE06": 6.33}], "agreement": {"margin": 0.05, "one-shot HSE06 against r²SCAN+rVV10": {"on_each_member's_sign": {"agree": 2, "disagree": 0}, "on_each_pair's_order": {"agree": 1, "disagree": 0}, "mean_difference": 0.73, "mean_absolute_difference_as_percent_of_the_mean_size": 12.3, "mean_absolute_difference_in_changes_between_members_as_percent_of_their_mean_size": 0.0}}}, {"quantity": "the energy of the change from the bare film, against free NH3 and H2O at 0 K, in eV for each (O replaced by NH)", "methods_and_checks": ["Single points, in VASP unless another code is named, on r²SCAN+rVV10 structures that the learned potential PET-MAD searched, at 0 K with static nuclei. One-shot HSE06 is HSE06's energy and levels on r²SCAN+rVV10's orbitals, without self-consistency. It hasn't been checked against measurements. A search with twice the effort, from another seed, found a lower form, by over 0.02 J/m², in 3 of 34 films with an ending or moved ions that keep their phase. The largest gain was 0.09 J/m², or 8% of their mean surface energy. The records give the forms so found, but a film with no such start may have missed as much."], "members": [{"member": "n = 2", "r²SCAN+rVV10": 0.98, "r²SCAN": 1.013, "PBEsol": 0.882, "LDA": 0.884, "one-shot HSE06": 0.933}, {"member": "n = 4", "r²SCAN+rVV10": 1.12, "r²SCAN": 1.153, "PBEsol": 1.04, "LDA": 1.044, "one-shot HSE06": 1.072}], "agreement": {"margin": 0.03, "all methods": {"on_each_member's_sign": {"agree": 2, "disagree": 0}, "on_each_pair's_order": {"agree": 1, "disagree": 0}}, "r²SCAN against r²SCAN+rVV10": {"on_each_member's_sign": {"agree": 2, "disagree": 0}, "on_each_pair's_order": {"agree": 1, "disagree": 0}, "mean_difference": 0.033, "mean_absolute_difference_as_percent_of_the_mean_size": 3.1, "mean_absolute_difference_in_changes_between_members_as_percent_of_their_mean_size": 0.0}, "PBEsol against r²SCAN+rVV10": {"on_each_member's_sign": {"agree": 2, "disagree": 0}, "on_each_pair's_order": {"agree": 1, "disagree": 0}, "mean_difference": -0.089, "mean_absolute_difference_as_percent_of_the_mean_size": 8.5, "mean_absolute_difference_in_changes_between_members_as_percent_of_their_mean_size": 12.9}, "LDA against r²SCAN+rVV10": {"on_each_member's_sign": {"agree": 2, "disagree": 0}, "on_each_pair's_order": {"agree": 1, "disagree": 0}, "mean_difference": -0.086, "mean_absolute_difference_as_percent_of_the_mean_size": 8.2, "mean_absolute_difference_in_changes_between_members_as_percent_of_their_mean_size": 14.3}, "one-shot HSE06 against r²SCAN+rVV10": {"on_each_member's_sign": {"agree": 2, "disagree": 0}, "on_each_pair's_order": {"agree": 1, "disagree": 0}, "mean_difference": -0.0475, "mean_absolute_difference_as_percent_of_the_mean_size": 4.5, "mean_absolute_difference_in_changes_between_members_as_percent_of_their_mean_size": 0.7}}}, {"quantity": "the mean surface stress, in N/m", "methods_and_checks": ["Single points, in VASP unless another code is named, on r²SCAN+rVV10 structures that the learned potential PET-MAD searched, at 0 K with static nuclei. One-shot HSE06 is HSE06's energy and levels on r²SCAN+rVV10's orbitals, without self-consistency. It hasn't been checked against measurements. A search with twice the effort, from another seed, found a lower form, by over 0.02 J/m², in 3 of 34 films with an ending or moved ions that keep their phase. The largest gain was 0.09 J/m², or 8% of their mean surface energy. The records give the forms so found, but a film with no such start may have missed as much."], "members": [{"member": "n = 2", "r²SCAN+rVV10": 2.7}, {"member": "n = 4", "r²SCAN+rVV10": 2.25}]}]}